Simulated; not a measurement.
{"formula": "Ba2Pd2Al3", "space_group": "C2/m", "property": "electric field gradients and quadrupole couplings", "method": {"name": "r²SCAN", "program": "our DFT code", "known_error": "In our tests on 74 crystals, 83 quadrupole couplings of various elements lay typically 10% from the measured ones, and within 25% four times in five, though small ones can be far off."}, "notes": ["The gradients are for atoms at rest. Vzz is the tensor's principal value of largest size. A coupling is the size of eQVzz/h, for the isotope's tabulated quadrupole moment Q (Stone, IAEA, INDC(NDS)-0833, 2021). A site's number counts its element's sites in the structure's order.", "The gradient at Pd is what is left of large parts that cancel. In our repeats of gradients over 0.3 × 10²¹ V/m² that passed our other checks, our DFT code's and VASP's sizes differed by over a quarter at 3 of 36 sites of Pd and 12 of 55 of Pt."], "caution": "Some of these results are doubtful; see the notes after them.", "structure": {"cell": {"a": 12.276, "b": 4.24, "c": 7.863, "beta": 123.33}, "sites": [["Ba", "4i", 0.3683, 0, 0.2393], ["Pd", "4i", 0.3759, 0, 0.7916], ["Al", "2a", 0, 0, 0], ["Al", "4i", 0.1642, 0, 0.428]], "relaxed_in": "r²SCAN", "starting_structure": "a calculated one from the Alexandria database"}, "values": {"sites": {"Ba": {"Vzz_1e21_V_per_m2": -22.1, "asymmetry": 0.52, "isotope": "137Ba", "quadrupole_coupling_size_MHz": 126, "highest_NQR_line_MHz": 66.0}, "Pd": {"Vzz_1e21_V_per_m2": 8.68, "asymmetry": 0.54, "isotope": "105Pd", "quadrupole_coupling_size_MHz": 139, "highest_NQR_line_MHz": 39.6}, "Al1": {"Vzz_1e21_V_per_m2": 3.33, "asymmetry": 0.82, "Vzz_axis": "at 86° to its shortest bond (to Pd)", "isotope": "27Al", "quadrupole_coupling_size_MHz": 11.8, "highest_NQR_line_MHz": 3.21}, "Al2": {"Vzz_1e21_V_per_m2": 2.04, "asymmetry": 0.21, "Vzz_axis": "at 74° to its shortest bond (to Pd)", "isotope": "27Al", "quadrupole_coupling_size_MHz": 7.24, "highest_NQR_line_MHz": 2.15}}}, "ground_state": {"method": "r²SCAN", "program": "our DFT code", "energy_above_hull_meV_per_atom": 26, "magnetic_order": "none"}, "notes_on_the_results": {"notes": ["By Löwdin's projections, Al1's p orbital along the axis of Vzz holds 0.66 electrons, and the two across it 0.81 each on average; Al2's p orbital along the axis of Vzz holds 0.70 electrons, and the two across it 0.76 each on average. These counts move charge from anions to cations, so they compare only between sites with like neighbours, and to about 0.03 electron. In our tests an imbalance of under 0.2 electron followed the gradient poorly.", "At Ba and Pd, a coarser mesh of k-points may change the gradient by up to a quarter, or by 0.04 × 10²¹ V/m² where it is small.", "Where the asymmetry is near 1, Vzz's sign and axis say little."]}, "run_times": {"this_property": ["Our DFT code, r²SCAN single point with electric field gradients, 2 runs (7 atoms): 11 s (1,080 k-points) and 18 s (2,304 k-points) on 16 vCPUs (AMD EPYC).", "Our DFT code, r²SCAN single point (7 atoms, 540 k-points): 10 s on 16 vCPUs (AMD EPYC).", "Together these used 10 vCPU-minutes."]}}